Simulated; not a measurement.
{"formula": "Rb3Sc2TiSe6", "space_group": "C2/m", "property": "a calculation that gave no result", "of": {"calculation": "an absorption spectrum", "settings": {"gap": "HSE06", "wavelength": 589, "thickness": 500}}, "method": {"name": "an absorption spectrum, for the crystal as relaxed in r²SCAN+rVV10", "program": "dft"}, "notes": ["The remaining notes are on the crystal's structure and ground state.", "Without a U, the gap in r²SCAN+rVV10 of a compound with moments on an open d shell can be several times too narrow.", "r²SCAN+rVV10 can choose the wrong magnetic order, or give one to a crystal that really has none."], "caution": "The crystal's structure or ground state is in some doubt; see the notes after the results.", "structure": {"cell": {"a": 6.873, "b": 11.859, "c": 8.157, "beta": 106.37}, "sites": [["Rb", "2a", 0, 0, 0], ["Rb", "4g", 0, 0.3313, 0], ["Sc", "4h", 0, 0.165, 0.5], ["Ti", "2d", 0, 0.5, 0.5], ["Se", "4i", 0.2344, 0, 0.6884], ["Se", "8j", 0.2243, 0.3365, 0.685]], "relaxed_in": "r²SCAN+rVV10", "starting_structure": "a calculated one from the Alexandria database"}, "ground_state": {"method": "r²SCAN+rVV10", "program": "dft", "energy_above_hull_meV_per_atom": 23, "magnetic_order": "ferromagnetic", "kind_of_order_is_decided_in_this_method": false}, "notes_on_the_results": {"notes": ["The electrons settled in another state when the spectrum was calculated.", "The remaining notes are on the crystal's structure and ground state.", "The magnetic order is undecided, since the lowest states are too close to rank with confidence."]}, "run_times": {"this_calculation": ["r²SCAN+rVV10 single point with independent-particle optics (12 atoms, 128 k-points, 64-point k-mesh for the optics, 152 bands, k·p interpolation between the k-points, spin-polarised): 2.8 min on 16 vCPUs (Intel Xeon)."]}}